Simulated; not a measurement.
{"formula": "Bi3O4Cl", "space_group": "C2/c", "property": "relaxed structure and ground state", "method": {"name": "r²SCAN+rVV10", "program": "dft", "spin_orbit_shift_from": {"band gap": "r²SCAN+rVV10+SOC", "formation energy": "r²SCAN+rVV10+SOC"}, "in_general": "The crystal is relaxed with density functional theory in a plane-wave PAW code, using r²SCAN+rVV10, with spin. That is r²SCAN, a meta-GGA functional, with the nonlocal rVV10 term for dispersion forces. DFT starts from a learned potential's guess (PET-MAD or PET-OMat) where that lies near the starting structure, and from the starting structure too where the guess goes far. A few collinear magnetic orders are tried wherever a moment survives, and the relaxation keeps the starting symmetry unless such an order lowers it. All this is at 0 K, for perfectly ordered crystals, without zero-point energy, spin–orbit coupling or a Hubbard U."}, "values": {"volume_Å3_per_atom": 18.51, "density_g_per_cm3": 8.14, "formation_energy_eV_per_atom": -1.41, "cohesive_energy_eV_per_atom": 3.95, "band_gap_eV": 2.89, "least_direct_gap_eV": 2.97, "formation_energy_with_spin_orbit_eV_per_atom": -1.251, "band_gap_with_spin_orbit_eV": 2.65, "magnetic_order": "none"}, "structure": {"cell": {"a": 19.224, "b": 5.647, "c": 5.676, "beta": 105.95}, "sites": [["Bi", "4e", 0, 0.7111, 0.25], ["Bi", "8f", 0.1465, 0.2098, 0.4328], ["O", "8f", 0.0662, 0.436, 0.4887], ["O", "8f", 0.0925, 0.038, 0.1037], ["Cl", "4c", 0.25, 0.25, 0]], "relaxed_in": "r²SCAN+rVV10", "starting_structure": "a measured one from the Crystallography Open Database", "before_relaxation": {"space_group": "C2/c", "cell": {"a": 19.281, "b": 5.648, "c": 5.695, "beta": 105.65}, "sites": [["Bi", "4e", 0, 0.7075, 0.25], ["Bi", "8f", 0.1466, 0.2078, 0.4332], ["O", "8f", 0.0651, 0.4337, 0.4794], ["O", "8f", 0.0931, 0.0381, 0.1074], ["Cl", "4c", 0.25, 0.25, 0]]}}, "measured": ["Measured at an unlisted temperature: a = 19.281 Å, b = 5.648 Å, c = 5.695 Å and β = 105.65° (Zeitschrift für Kristallographie - New Crystal Structures 213, 695, 1998; COD 8101670). The relaxed volume is 0.8% smaller. In the measured cell, the relaxed fractional coordinates put every atom within 0.06 Å of its measured place."], "notes_on_the_results": {"notes": ["Relaxed Bi₃O₄Cl: space group C2/c, 16 atoms in the primitive cell, 18.51 Å³ per atom, 8.14 g/cm³", "Neighbours: Bi1 has 8 O (4 at 2.22 to 2.36 and 4 at 2.69 to 2.84 Å). Bi2 has 3 O (1 at 2.09, 1 at 2.11 and 1 at 2.13 Å) and 4 Cl at 3.23 to 3.60 Å [distorted BiO₃ trigonal pyramid; 1 more O at 3.26 Å]. O1 has 3 Bi (1 at 2.09, 1 at 2.22 and 1 at 2.36 Å). O2 has 4 Bi (2 at 2.11 to 2.13 and 2 at 2.69 to 2.84 Å, the nearest two 122° apart). Cl has 8 Bi at 3.23 to 3.60 Å. The shortest Bi–Bi distance is 3.70 Å.", "Formation energy: −1.410 eV per atom, from rhombohedral Bi (space group R-3m), O₂ molecules and Cl₂ molecules.", "Magnetism: no moments survive from a start with parallel spins.", "Band gap (r²SCAN+rVV10): 2.89 eV, indirect, from the zone-boundary point k = (0.5, 0.5, 0) to the zone-boundary point k = (1, 0, 0). The least direct gap is 2.97 eV, at the zone-boundary point k = (1, 0, 0). Here k is in the reciprocal axes of the conventional cell.", "Band gap in r²SCAN+rVV10, with spin–orbit coupling: 2.65 eV, against 2.89 eV without it. With it the least direct gap is 2.72 eV.", "In r²SCAN+rVV10 the coupling raises the formation energy by 0.159 eV per atom, to −1.251."]}, "run_times": {"this_calculation": ["r²SCAN+rVV10 single point (16 atoms, 36 k-points, spin-polarised): 10 s on 16 vCPUs (AMD EPYC).", "r²SCAN+rVV10 single point (16 atoms, 24 k-points): 6 s on 4 vCPUs (AMD EPYC).", "r²SCAN+rVV10 relaxation, 2 runs (16 atoms): 9 s (128 k-points, 2 steps) and 11 s (36 k-points, 8 steps) on 16 vCPUs (AMD EPYC).", "r²SCAN+rVV10 single point with band energies, 2 runs (16 atoms, 32 k-points): 10 s (bands at 27 k-points) and 23 s (bands at 85 k-points) on 16 vCPUs.", "r²SCAN+rVV10 single point with band energies (16 atoms, 32 k-points, bands at 15 k-points): 7 s on 4 vCPUs (AMD EPYC).", "r²SCAN+rVV10+SOC single point with band energies, 2 runs (16 atoms, 24 k-points): 24 s (bands at 11 k-points) and 25 s (with a search for the band edges over many further k-points) on 16 vCPUs (AMD EPYC).", "Together these used 31 vCPU-minutes."]}}